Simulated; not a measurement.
{"formula": "GaP0.745As0.255", "space_group": "F-43m", "property": "random alloy", "of": {"alloy": "GaP1-xAsx", "x": 0.255}, "method": {"name": "r²SCAN on a special quasirandom cell of 110 atoms, at 0 K and without the entropy of mixing; the gap is HSE06's without spin–orbit coupling, self-consistent on one k-point, plus what a dense mesh adds in the end members, and with degenerate band edges averaged", "program": "The DFT code, and icet 4.0 for the arrangement", "known_error": "In our tests on 14 alloys of tetrahedral semiconductors, the gap (with spin–orbit coupling, where that was calculated) was on average 0.2 eV narrower than the measured one (mostly at low temperature); outside the nitrides the bowing was on average 0.1 eV off, and usually too small; and six alloys' interaction parameters lay on average 0.03 eV from those fitted to phase diagrams, usually above."}, "notes": ["A point with no name holds a band edge of an end member, and in the alloy may lie on a valley's slope.", "The distances are means over each shared site's 4 nearest atoms.", "Our list of phases has no other structure of this formula, so none was compared.", "Coordinates of k are in the reciprocal axes of the conventional cell."], "structure": {"cell": {"a": 5.505}, "sites": [["Ga", "4a", 0, 0, 0], [{"P": 0.745, "As": 0.255}, "4c", 0.25, 0.25, 0.25]], "relaxed_in": "r²SCAN", "starting_structure": "one between the relaxed GaP and GaAs, both begun in the structure of GaP, which is a measured one from the Crystallography Open Database"}, "values": {"band_gap_eV": 2.16, "band_gap_with_spin_orbit_eV": 2.11, "gap_type": "indirect", "valence_top_at": "Γ", "conduction_bottom_at": "near k = (0.85, 0, 0)", "least_direct_gap_eV": 2.4, "gaps_to_the_conduction_edge_at_other_points_eV": {"L": 2.28, "near k = (0.35, 0.35, 0.35)": 2.48}, "bowing_at_this_x_eV": 0.2, "end_members_gaps_in_this_structure_eV": {"GaP": 2.26, "GaAs": 1.35}, "mixing_energy_meV_per_atom": 4.6, "interaction_parameter_eV_per_shared_site": 0.049, "formation_energy_eV_per_atom": -0.503, "density_g_per_cm3": 4.46, "volume_Å3_per_atom": 20.85, "volume_above_vegards_law_percent": -0.1, "mean_nearest_neighbour_distances_Å": {"Ga–P": 2.37, "Ga–As": 2.43}}, "ground_state": {"method": "r²SCAN", "program": "dft", "energy_above_hull_meV_per_atom": 5}, "notes_on_the_results": {"notes": ["The gap with spin–orbit coupling is HSE06's, less the 0.05 eV that the coupling takes from r²SCAN's gap in this cell.", "The bowing is of the gap from Γ to near k = (0.85, 0, 0), which is 2.26 eV in GaP and 2.03 in GaAs.", "The structure is the supercell's average, in GaP's symmetry, and the atoms lie up to 0.10 Å from its sites. A learned potential took the relaxation's first steps, and DFT finished it.", "The formation energy is relative to α-Ga, black P (measured enthalpies start from red P or else from white P, which lies higher) and black As (not its usual form)."]}, "run_times": {"this_property": ["r²SCAN single point, 6 runs (2 atoms): from 1 s (9×9×9 k-mesh) to 9 s (440 k-points) on 4 vCPUs, summing to 26 s.", "r²SCAN relaxation, 2 runs (2 atoms, 3 steps): 2 s (7×7×7 k-mesh) and 3 s (6×6×6 k-mesh) on 4 vCPUs.", "r²SCAN relaxation (110 atoms, 2×2×2 k-mesh, 4 steps): 21 min on 16 vCPUs (AMD EPYC).", "r²SCAN single point with band energies, 7 runs (2 atoms): from 1 s (6×6×6 k-mesh, bands at 13 k-points) to 5 s (8×8×8 k-mesh, bands at 96 k-points) on 4 vCPUs, summing to 19 s.", "r²SCAN single point with band energies (110 atoms, 1 k-point, bands at 12 k-points): 17 min on 16 vCPUs (AMD EPYC).", "The learned potential PET-MAD, relaxations of the shaken end members, with the choice of their supercell (110 atoms): 67 s on 4 vCPUs (AMD EPYC).", "HSE06 single point with band energies, 4 runs (2 atoms, bands at 4 k-points): from 13 s (6×6×6 k-mesh) to 28 s (7×7×7 k-mesh) on 16 vCPUs (AMD EPYC), summing to 85 s.", "icet and the learned potential PET-MAD, search for a special quasirandom structure, and its relaxation to start DFT from (110 atoms): 36 s on 4 vCPUs (Intel Xeon).", "r²SCAN+SOC single point with band energies, 2 runs (2 atoms, 55 k-points, bands at 4 k-points): 11 to 14 s each on 4 vCPUs (AMD EPYC).", "r²SCAN+SOC single point with band energies (110 atoms, 1 k-point, bands at 2 k-points): 64 min on 16 vCPUs (AMD EPYC).", "HSE06 single point with unfolded bands (110 atoms, 1 k-point, bands at 4 k-points): 66 min on 32 vCPUs (Intel Xeon).", "Together these used 63 vCPU-hours.", "Its runs, timed or not, include those on its pure end members."]}}